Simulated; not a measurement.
{"property": "core-level binding energies and their shifts (XPS)", "surface": "amorphous SiO₂ with 4.1 Si–CH₃ per nm²", "species": "Hacac (acetylacetone (enol)), after a reaction on the surface. It has become C6H11O2 (with CH3 from the slab, bonded to the surface's Si). Within the adsorbate 1 O–H bond opened and 1 C–C and 1 O–H bonds formed. Within the slab 1 Si–O and 1 Si–C bonds opened and 1 Si–O bond formed.", "structure_from": "r²SCAN+rVV10 in our DFT code relaxed it, after a search with a learned potential. That search was for the whole adsorbate and met this product on the way, so other products may lie lower, and the barrier to it wasn't calculated. In that functional it lies at -1.43 eV from the clean slab and the free adsorbate.", "series": ["Core levels of the products of the adsorption of the β-diketones on amorphous SiO₂ with 4.1 Si–CH₃ per nm², changing the end groups", "Core levels of the products of the adsorption of Hacac on the metals, nitrides and oxides that meet in selective deposition, changing the surface", "Core levels of the products of the adsorption of Hacac on amorphous SiO₂, changing how the surface is ended"], "slab": "The slab was cut from a glass that the learned potential PET-MAD-S 1.6 quenched from the melt, and that r²SCAN+rVV10 relaxed to zero stress. Its lower part is held, and the cut bonds there are capped with H or OH. That potential chose which silanols to condense, and annealed the top, and r²SCAN+rVV10 then chose among several forms. CH₃ took the place of every silanol's OH, and one Si bears two. Here its cell has 56 O, 29 Si, 32 H and 11 C in all, on 1.45 nm², which makes 0.69 of the added species per nm². This is one patch of 1.5 nm² of one glass, whose sites differ from each other and from other patches'. It has strained small rings, and hollows about 5 Å deep. Its CH₃ are crowded, so taking one off can also release strain.", "definition": "A binding energy is the energy that takes one electron out of that atom's core shell, with the other electrons relaxed and the nuclei held, as in the main line of an X-ray photoelectron spectrum (XPS). It counts from the clean face's vacuum level, with the substrate's own lines held where they are on the clean face, as spectra are aligned in practice. A measured spectrum counts from the sample's Fermi level, and so lies several eV lower, so it's the distances between the lines here, the substrate's included, that compare with one. A shift is this line less the other, so that a positive one is a higher binding energy. Its initial-state part is the change in the depth of the shell's Kohn–Sham level without a hole, and its final-state part is the rest, which is negative where the hole is better screened. Satellites, multiplets and vibrations are left out.", "method": "Plane-wave PAW DFT in VASP 6.6.1, in r²SCAN, HSE06 and PBEsol, all on that one structure, with a cutoff of 450 eV, real-space projectors, Gaussian smearing of 0.05 eV, the Γ point, and the Coulomb kernel cut off across the vacuum. The PAW files are O, Si_GW, H and C. Each energy is the difference of two self-consistent total energies, with and without the hole (ΔSCF). The hole is spherical and has no spin, and the rest of the core is frozen. The runs have no spin. The electron leaves the slab. Our own classical correction turns the thin slab, with a hole in every cell, into a thick solid with one hole. It treats the hole as a charge in a layered dielectric (after Komsa and Pasquarello, Phys. Rev. Lett. 110, 095505, 2013), whose permittivity is the slab's own answer to a field in r²SCAN. With a hole the bands' fillings are held, with few or no empty bands, so VASP's warnings of too few bands and of their order are expected. The energy is minimised until a step gains under 3 meV, or for at most 16 steps (twice, if those still gain over 30), in PBEsol from the ground state's orbitals, and then in each other functional from the last one's. That aims at the state which grows out of the ground state, though where the hole pulls an empty level down, electrons can drift into it. Charges are Bader's, from critic2, and count the hole's own. They're only a rough guide to a shift, since a hole makes its atom's basin swell, and the border between two atoms of one element moves easily. So a species' gain of Bader electrons overstates what the hole draws from the slab, most of all where its atom is bonded to the surface. A bond here is a distance within about 0.4 Å of the sum of two covalent radii.", "scale": "The calculation gives only differences, so each functional is made to match one measured line of each element, which no shift depends on: O 1s at 539.9 eV in H2O gas (as given by Ozaki et al., 2016); C 1s at 290.84 eV in CH4 gas (as given by Wang and Chong, 2025); Si 2p3/2 at 107.1 eV in SiH4 gas (our estimate from the 107.3 eV that Ozaki et al., 2016 give for Si 2p, which we take for the doublet's centre).", "known_errors": "Our lab check was on OH, water and small molecules on oxides, half of them on TiO₂. r²SCAN missed 14 measured shifts between two lines of one element in one sample by 0.30 eV on average, or 11% of their mean size (HSE06 by 0.31 eV and PBEsol by 0.29 eV), and by 1.1 at most, and had the right sign in 14 of the 14 of 0.2 eV or more. It missed 4 distances between lines of unlike elements by 0.34 eV on average, or 0.16% (HSE06 by 0.26 eV and PBEsol by 0.53 eV), and by 0.5 at most. That met our own marks. It had no case like this one, with such a species on this sort of substrate, so these values' errors may be larger. On the molecules by which we chose the PAW files, r²SCAN's shifts differed on average from those of all-electron PySCF, whose whole core relaxes, by 0.03 eV for O (2%; 8 molecules; 0.05 eV in the final-state part alone), 0.05 eV for C (1%; 10 molecules; 0.03 eV in the final-state part alone) and 0.18 eV for Si (7%; 6 molecules; 0.11 eV in the final-state part alone). In tests on a few insulators and semiconductors, a line moved by 0.03 eV on average and 0.16 at most with the holes twice as far apart, at the same coverage (21 holes, in PBEsol); by 0.03 eV on average and 0.10 at most with a thicker slab (9 holes, in PBEsol); by 0.01 eV on average and 0.08 at most with a finer k-mesh (15 holes, in PBEsol); by 0.03 eV on average and 0.13 at most with a cutoff of 600 eV and exact projectors (9 holes, in r²SCAN). Between our thin slabs of one compound, the distance of the substrate's own lines from each other varies by up to about 0.4 eV (0.7 in SrTiO₃). No shift of a surface species from a free molecule was checked against measurements, and such a one also has the error of the face's vacuum level. The lines are for this coverage, and include the field of the species in the other cells. In three PBEsol tests outside metals, a quarter of the coverage moved a line by 0.14 to 0.37 eV, or 14 to 27% of the species' change to the vacuum level. A line also depends on its structure: bonds 0.02 Å shorter moved one molecule's Hf 4f by 0.22 eV.", "substrate": {"about": "Its own lines are of a hole on one atom near the clean slab's middle, which is only 5 Å under its outermost atoms, moved by their initial-state shifts to the mean of that element's atoms there.", "binding_energy_eV": {"Si 2p3/2": {"r²SCAN": 108.09, "HSE06": 108.1, "PBEsol": 107.83}, "O 1s": {"r²SCAN": 537.34, "HSE06": 537.28, "PBEsol": 537.31}}, "standard_deviation_of_those_atoms'_levels_in_r²SCAN_eV": {"Si": 0.22, "O": 0.18}, "electronic_permittivity_in_the_slab's_middle_in_r²SCAN": 2.3, "change_of_the_vacuum_level_from_the_clean_face's_in_r²SCAN_eV": 0.31}, "lines": [{"line": "O 1s", "atom": "O1", "which_is": "O in C5H8O2, bonded to C, and to Si of the surface", "atoms_like_it_with_itself": 1, "bond_lengths_ang": {"C": [1.42], "surface Si": [1.61]}, "height_over_the_clean_face's_outermost_heavy_atom_ang": 0.3, "binding_energy_eV": {"r²SCAN": 537.55, "HSE06": 537.54, "PBEsol": 537.62}, "shifts": [{"from": "the substrate's own line", "eV": {"r²SCAN": 0.21, "HSE06": 0.26, "PBEsol": 0.32}, "initial-state_part_in_r²SCAN_eV": 0.19, "final-state_part_in_r²SCAN_eV": 0.02}, {"from": "free Hacac's O bonded to C", "eV": {"HSE06": 0.35, "PBEsol": 0.29}, "initial-state_part_in_r²SCAN_eV": 0.69, "final-state_part_in_r²SCAN_eV": -0.35}], "in_r²SCAN": {"bader_charge_without_and_with_the_hole_e": [-1.41, -0.79], "species'_gain_of_bader_electrons_with_the_hole": 0.23, "correction_for_the_hole's_images_already_included_eV": 2.43}}, {"line": "C 1s", "atom": "C2", "which_is": "C in C5H8O2, bonded to H and 2 C, and to C of the surface", "atoms_like_it_with_itself": 1, "bond_lengths_ang": {"H": [1.09], "C": [1.52, 1.52], "surface C": [1.5]}, "height_over_the_clean_face's_outermost_heavy_atom_ang": 1.1, "binding_energy_eV": {"r²SCAN": 289.57, "HSE06": 289.63, "PBEsol": 289.63}, "shifts": [{"from": "free Hacac's C bonded to H and 2 C", "eV": {"r²SCAN": -0.57, "HSE06": -0.53, "PBEsol": -0.61}, "initial-state_part_in_r²SCAN_eV": 0.1, "final-state_part_in_r²SCAN_eV": -0.67}], "in_r²SCAN": {"bader_charge_without_and_with_the_hole_e": [-0.04, -1.05], "species'_gain_of_bader_electrons_with_the_hole": 0.56, "correction_for_the_hole's_images_already_included_eV": 2.53}}, {"line": "O 1s", "atom": "O3", "which_is": "O in C5H8O2, bonded to H and C", "atoms_like_it_with_itself": 1, "bond_lengths_ang": {"H": [0.97], "C": [1.4]}, "height_over_the_clean_face's_outermost_heavy_atom_ang": 2.7, "binding_energy_eV": {"r²SCAN": 537.54, "HSE06": 537.54, "PBEsol": 537.56}, "shifts": [{"from": "the substrate's own line", "eV": {"r²SCAN": 0.2, "HSE06": 0.26, "PBEsol": 0.25}, "initial-state_part_in_r²SCAN_eV": -0.45, "final-state_part_in_r²SCAN_eV": 0.65}, {"from": "free Hacac's O bonded to H and C", "eV": {"r²SCAN": -1.15, "HSE06": -1.13, "PBEsol": -1.16}, "initial-state_part_in_r²SCAN_eV": -1.02, "final-state_part_in_r²SCAN_eV": -0.13}], "in_r²SCAN": {"bader_charge_without_and_with_the_hole_e": [-1.18, -0.69], "species'_gain_of_bader_electrons_with_the_hole": 0.16, "correction_for_the_hole's_images_already_included_eV": 2.61}}, {"line": "C 1s", "atom": "C4", "which_is": "C in C5H8O2, bonded to O and 3 C", "atoms_like_it_with_itself": 1, "bond_lengths_ang": {"O": [1.4], "C": [1.5, 1.5, 1.52]}, "height_over_the_clean_face's_outermost_heavy_atom_ang": 2.3, "binding_energy_eV": {"r²SCAN": 291.05, "HSE06": 291.13, "PBEsol": 291.11}, "shifts": [{"eV": {"r²SCAN": -1.82, "HSE06": -1.88, "PBEsol": -1.75}, "initial-state_part_in_r²SCAN_eV": -1.19, "final-state_part_in_r²SCAN_eV": -0.63}], "in_r²SCAN": {"bader_charge_without_and_with_the_hole_e": [0.53, -0.53], "species'_gain_of_bader_electrons_with_the_hole": 0.24, "correction_for_the_hole's_images_already_included_eV": 2.58}}, {"line": "C 1s", "atom": "C5", "which_is": "C in C5H8O2, bonded to O and 3 C", "atoms_like_it_with_itself": 1, "bond_lengths_ang": {"O": [1.42], "C": [1.49, 1.5, 1.52]}, "height_over_the_clean_face's_outermost_heavy_atom_ang": 0.9, "binding_energy_eV": {"r²SCAN": 291.36, "HSE06": 291.45, "PBEsol": 291.41}, "shifts": [{"from": "free Hacac's C bonded to O and 2 C (the one at 292.87 eV in r²SCAN, 1.25, 1.43 and 1.50 Å from its heavy neighbours)", "eV": {"r²SCAN": -1.5, "HSE06": -1.63, "PBEsol": -1.43}, "initial-state_part_in_r²SCAN_eV": -0.66, "final-state_part_in_r²SCAN_eV": -0.84}], "in_r²SCAN": {"bader_charge_without_and_with_the_hole_e": [0.45, -0.54], "species'_gain_of_bader_electrons_with_the_hole": 0.26, "correction_for_the_hole's_images_already_included_eV": 2.51}}, {"line": "C 1s", "atom": "C6", "which_is": "C in C5H8O2, bonded to 3 H and C", "atoms_like_it_with_itself": 2, "bond_lengths_ang": {"H": [1.09, 1.09, 1.09], "C": [1.5]}, "height_over_the_clean_face's_outermost_heavy_atom_ang": 3.4, "binding_energy_eV": {"r²SCAN": 289.83, "HSE06": 289.85, "PBEsol": 289.81}, "shifts": [{"from": "free Hacac's C bonded to 3 H and C (the one at 291.21 eV in r²SCAN, 1.49 Å from its heavy neighbour)", "eV": {"HSE06": -1.39}, "initial-state_part_in_r²SCAN_eV": -0.8, "final-state_part_in_r²SCAN_eV": -0.58}], "in_r²SCAN": {"bader_charge_without_and_with_the_hole_e": [0.07, -1.08], "species'_gain_of_bader_electrons_with_the_hole": 0.16, "range_of_the_like_atoms'_initial-state_shifts_from_this_one_eV": [0.0, 0.2], "correction_for_the_hole's_images_already_included_eV": 2.71}}, {"line": "Si 2p3/2", "atom": "Si7", "which_is": "surface Si bonded to 3 O, and to O of the species", "atoms_like_it_with_itself": 1, "bond_lengths_ang": {"O": [1.62, 1.63, 1.64], "species O": [1.61]}, "height_over_the_clean_face's_outermost_heavy_atom_ang": -1.1, "binding_energy_eV": {"r²SCAN": 107.94, "HSE06": 107.98, "PBEsol": 107.71}, "shifts": [{"from": "the substrate's own line", "eV": {"r²SCAN": -0.15, "HSE06": -0.12, "PBEsol": -0.12}, "initial-state_part_in_r²SCAN_eV": -0.17, "final-state_part_in_r²SCAN_eV": 0.02}], "in_r²SCAN": {"bader_charge_without_and_with_the_hole_e": [3.22, 3.46], "correction_for_the_hole's_images_already_included_eV": 2.31}}, {"line": "C 1s", "atom": "C8", "which_is": "surface C bonded to 3 H, and to C of the species", "atoms_like_it_with_itself": 1, "bond_lengths_ang": {"H": [1.09, 1.09, 1.09], "species C": [1.5]}, "height_over_the_clean_face's_outermost_heavy_atom_ang": 0.7, "binding_energy_eV": {"r²SCAN": 289.65, "HSE06": 289.67, "PBEsol": 289.61}, "in_r²SCAN": {"bader_charge_without_and_with_the_hole_e": [0.0, -1.1], "correction_for_the_hole's_images_already_included_eV": 2.47}}, {"line": "O 1s", "atom": "O9", "which_is": "surface O bonded to 2 Si", "atoms_like_it_with_itself": 1, "bond_lengths_ang": {"Si": [1.61, 1.61]}, "height_over_the_clean_face's_outermost_heavy_atom_ang": -2.9, "binding_energy_eV": {"r²SCAN": 537.36, "HSE06": 537.3, "PBEsol": 537.33}, "shifts": [{"from": "the substrate's own line", "eV": {"r²SCAN": 0.02, "HSE06": 0.02, "PBEsol": 0.02}, "initial-state_part_in_r²SCAN_eV": -0.12, "final-state_part_in_r²SCAN_eV": 0.14}], "in_r²SCAN": {"bader_charge_without_and_with_the_hole_e": [-1.63, -0.9], "correction_for_the_hole's_images_already_included_eV": 2.2}}, {"line": "Si 2p3/2", "atom": "Si10", "which_is": "surface Si bonded to 4 O", "atoms_like_it_with_itself": 1, "bond_lengths_ang": {"O": [1.6, 1.61, 1.63, 1.64]}, "height_over_the_clean_face's_outermost_heavy_atom_ang": -2.2, "binding_energy_eV": {"r²SCAN": 107.93, "HSE06": 107.95, "PBEsol": 107.68}, "shifts": [{"from": "the substrate's own line", "eV": {"r²SCAN": -0.16, "HSE06": -0.15, "PBEsol": -0.15}, "initial-state_part_in_r²SCAN_eV": -0.25, "final-state_part_in_r²SCAN_eV": 0.09}], "in_r²SCAN": {"bader_charge_without_and_with_the_hole_e": [3.23, 3.49], "correction_for_the_hole's_images_already_included_eV": 2.24}}], "agreement_of_the_functionals": {"shifts_whose_sign_they_agree_on": 10, "shifts_whose_sign_they_disagree_on": 0, "other_shifts_within_0.1_eV_of_zero_in_one_or_more": 1, "their_mean_span": "0.07 eV, or 10% of the shifts' mean size"}, "clean_face's_top_atoms'_binding_energies_in_r²SCAN_eV": ["C bonded to 3 H and Si, 0.7 Å deep: 289.31", "Si bonded to 3 O and C, 1.6 Å deep: 107.43", "O bonded to 2 Si, 1.6 Å deep: 537.11", "Si bonded to 2 O and 2 C, 1.8 Å deep: 106.66", "Si bonded to 4 O, 2.1 Å deep: 108.08"], "structure": {"about": "In Å, with z along the outward normal. The atoms with lines are numbered, and the rest of the species and the slab's nearest atoms follow.", "cell_ang": [[12.048, 0.0, 0.0], [-0.184, 12.041, 0.0], [0.0, 0.0, 25.0]], "atoms": ["O1 0.00 0.00 0.00", "C2 -0.32 -2.38 0.85", "O3 -0.97 -0.56 2.42", "C4 0.03 -1.42 1.98", "C5 0.55 -1.16 0.59", "C6 0.92 -1.85 3.11", "Si7 -0.69 0.23 -1.44", "C8 -1.74 -2.52 0.37", "O9 -3.04 1.68 -3.18", "Si10 -3.27 0.23 -2.53", "C 1.98 -1.33 0.21", "H 0.30 -2.28 3.91", "H 1.46 -1.00 3.53", "H 1.64 -2.61 2.80", "H 0.25 -3.30 0.84", "H 2.55 -0.43 0.46", "H 2.44 -2.17 0.72", "H 2.06 -1.50 -0.87", "H -1.05 0.15 1.77", "H -2.24 -3.31 0.93", "H -1.78 -2.79 -0.69", "H -2.30 -1.60 0.51", "O -4.80 -0.05 -2.15", "Si -3.42 3.09 -3.87", "O -0.29 1.69 -2.02", "O -2.30 0.22 -1.23", "O -2.76 -1.01 -3.48", "O -0.33 -0.97 -2.51", "H -7.82 -1.94 -1.00", "H -8.65 -4.09 -0.42", "H -7.63 -0.20 -1.17", "O -4.00 2.65 -5.31", "O -4.45 3.87 -2.89", "O -2.21 4.08 -4.21", "H -4.34 -2.83 -0.76", "C -7.10 -1.12 -0.95", "H -6.71 -1.06 0.07", "Si -1.22 -1.46 -3.79", "Si -5.75 -1.40 -2.17", "Si 0.80 2.56 -2.85", "H -3.88 -2.98 -2.46", "C -7.69 -4.60 -0.36", "H -6.92 -3.86 -0.16"]}, "run_times": ["the ground state of a slab in VASP, in PBEsol and then r²SCAN and then HSE06, with its answer to a field (128 atoms): 1,260 s on 16 vCPUs (AMD EPYC).", "a core hole of a slab in VASP, in PBEsol and then r²SCAN and then HSE06, 10 runs (128 atoms): 444 to 863 s each on 16 vCPUs (AMD EPYC, Intel Xeon)."]}